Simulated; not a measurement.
{"formula": "Cr4V2O9", "space_group": "P-3c1", "property": "dielectric response", "method": {"name": "r²SCAN+U (U = 1 eV on Cr and 1 eV on V) finite displacements for the vibrations and the Born charges, by forces and Berry phases, and HSE06 perturbation theory for the electronic permittivity, at 0 K, in its magnetic order", "program": "dft", "known_error": "In our tests of this method on magnetic insulators in which HSE06 gave a value, most of them with a U, the electronic permittivity was typically 5% from the measured one (12 crystals, whose mean errors reached 10%), and the static one typically 7% (15, many measured at room temperature, whose mean errors reached 21%)."}, "notes": ["Perturbation theory here doesn't take r²SCAN with spin, so the electronic permittivity is HSE06's, on the same structure.", "The indices and the reflectance, at normal incidence, hold well below the gap and above the vibrations, and the polarisability is by Clausius and Mossotti's relation. A single permittivity is a mean over directions, and the single index and the reflectance follow from the mean electronic permittivity. The principal indices are listed lowest first, and the birefringence is their spread.", "Tensors have x along a and y in the plane of a and b, and a Born tensor is that of the atom at its site's listed position, with a row for each direction of the field. An element's sites are numbered in the structure's order.", "The listed frequencies are harmonic, at Γ and transverse, with each degenerate set given once. Stability away from Γ wasn't calculated.", "The remaining notes are on the crystal's structure and ground state.", "In our tests on oxides, the gap in r²SCAN with a U missed measured ones by 0.5 eV on average, and was about as often too wide as too narrow.", "r²SCAN+U can choose the wrong magnetic order, or give one to a crystal that really has none."], "caution": "Some of these results are doubtful; see the notes after them.", "structure": {"cell": {"a": 4.987, "c": 13.743}, "sites": [["Cr", "4d", "1/3", "2/3", 0.0134], ["Cr", "4d", "1/3", "2/3", 0.3186], ["V", "4c", 0, 0, 0.1491], ["O", "6f", 0.3064, 0, 0.25], ["O", "12g", 0.0268, 0.3635, 0.9174]], "relaxed_in": "r²SCAN+U (U = 1 eV on Cr and 1 eV on V)", "starting_structure": "a calculated one from the Alexandria database"}, "values": {"static_permittivity": 12.7, "electronic_permittivity": 5.42, "ionic_permittivity": 7.29, "refractive_index": 2.33, "principal_refractive_indices": [2.323, 2.331, 2.331], "birefringence": 0.008, "reflectance_below_the_gap": 0.159, "electronic_polarisability_Å3_per_formula_unit": 21.1, "static_permittivity_tensor": [[12.7, 0, 0], [0, 12.7, 0], [0, 0, 12.8]], "electronic_permittivity_tensor": [[5.43, 0, 0], [0, 5.43, 0], [0, 0, 5.4]], "born_charges_e": [{"site": "Cr1", "mean": 3.37, "tensor": [[3.38, -0.11, 0], [0.11, 3.38, 0], [0, 0, 3.33]]}, {"site": "Cr2", "mean": 3.33, "tensor": [[3.32, 0.33, 0], [-0.33, 3.32, 0], [0, 0, 3.37]]}, {"site": "V", "mean": 3.67, "tensor": [[3.73, 0.4, 0], [-0.4, 3.73, 0], [0, 0, 3.54]]}, {"site": "O1", "mean": -2.1, "tensor": [[-2.02, 0, 0], [0, -2.01, 0.71], [0, 0.84, -2.26]]}, {"site": "O2", "mean": -2.41, "tensor": [[-2.12, -0.17, 0.69], [-0.11, -2.82, -0.56], [0.83, -0.42, -2.28]]}], "infrared_active_frequencies_cm-1": [97, 204, 224, 290, 300, 332, 343, 377, 388, 399, 407, 436, 440, 481, 504, 519, 581, 590, 595, 607, 680], "permittivity_that_each_adds": [0.0, 0.42, 0.14, 0.0, 0.08, 0.17, 0.05, 0.22, 0.88, 0.06, 0.39, 0.0, 0.42, 0.12, 2.41, 1.4, 0.37, 0.1, 0.05, 0.0, 0.0], "other_optical_frequencies_cm-1": [117, 184, 189, 222, 237, 252, 272, 278, 292, 300, 300, 329, 349, 352, 369, 385, 402, 406, 406, 429, 437, 442, 444, 487, 506, 528, 561, 566, 575, 585, 590, 595, 612, 672, 688, 692, 701], "highest_polar_longitudinal_frequency_cm-1": 740}, "ground_state": {"method": "r²SCAN+U", "program": "dft", "energy_above_hull_meV_per_atom": 8, "magnetic_order": "antiferromagnetic"}, "notes_on_the_results": {"notes": ["Of the 7.29 that the ions add to the mean permittivity, 2.41 comes from the vibration at 504 cm⁻¹ (kinetic energy 82% O and 13% Cr), 1.40 from that at 519 cm⁻¹ (87% O) and 0.88 from that at 388 cm⁻¹ (81% O and 18% Cr). The lowest vibration that adds 0.1 or more is at 204 cm⁻¹ (72% Cr and 24% O), and adds 0.42. The polar vibrations' mean frequency, weighted by what each adds and taken over inverse squares, is 403 cm⁻¹.", "The lowest optical vibration's kinetic energy is 47% Cr, 33% O and 20% V, and the highest one's 79% O and 17% Cr.", "Where the gap without exact exchange is narrow or closed, as it is here, HSE06's electronic permittivity can be far off.", "The structure's symmetry forbids piezoelectricity.", "For comparison, the crystal was relaxed again and calculated wholly in PBEsol, with a U of 2.8 eV on Cr and 2.4 eV on V. Its volume there is 0.7% smaller. Its gap on the k-mesh is then 1.44 eV. That gives a mean electronic permittivity of 7.35 and a static one of 14.3, with the lowest vibration at 94 cm⁻¹. That relaxation, and any run in PBEsol with phonons or Berry phases, count in this record's times, but not in its values."]}, "run_times": {"this_property": ["r²SCAN+U finite-difference Γ-point phonons with their ground state (30 atoms, 144 k-points, spin-polarised): 79 min on 16 vCPUs (Intel Xeon).", "r²SCAN+U single point with Berry-phase polarisation, 16 runs (30 atoms, 192 k-points, spin-polarised): 51 s to 5.1 min each on 16 vCPUs (Intel Xeon), summing to 62 min.", "HSE06 single point (30 atoms, 36 k-points, spin-polarised): 5.5 min on 16 vCPUs (Intel Xeon).", "HSE06 DFPT permittivity and Born charges with their ground state (30 atoms, 36 k-points, further k-points of its own for the field's response, spin-polarised): 12 min on 32 vCPUs (Intel Xeon).", "PBEsol+U single point, 2 runs (30 atoms, 36 k-points, spin-polarised): 23 s each on 4 vCPUs (AMD EPYC).", "PBEsol+U single point (30 atoms, 144 k-points, spin-polarised): 19 s on 16 vCPUs (AMD EPYC).", "PBEsol+U search for the lowest filling of the orbitals (30 atoms, 9 k-points, spin-polarised, light settings): 62 s on 4 vCPUs (AMD EPYC).", "PBEsol+U relaxation (30 atoms, 36 k-points, spin-polarised, 6 steps): 20 s on 16 vCPUs (AMD EPYC).", "PBEsol+U single point with band energies, 2 runs (30 atoms, 144 k-points, spin-polarised): 31 s (bands at 36 k-points) and 44 s (bands at 51 k-points) on 16 vCPUs (AMD EPYC).", "PBEsol+U DFPT Γ-point phonons, permittivity and Born charges with their ground state (30 atoms, 144 k-points, further k-points of its own for the field's response, spin-polarised): 18 min on 16 vCPUs (Intel Xeon).", "Together these used 51 vCPU-hours."]}}